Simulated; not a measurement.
{"formula": "HgZnTe2", "space_group": "I-42d", "property": "Seebeck coefficient against doping and temperature", "of": {"carriers": "electrons"}, "method": {"name": "Boltzmann equation at a constant relaxation time, on r²SCAN's bands with spin–orbit coupling and without rVV10", "program": "The DFT code and BoltzTraP2 26.3.1", "known_error": "In our tests on 18 doped crystals with gaps under 1 eV in r²SCAN, it missed 76 measured coefficients by 24 μV/K in the median, and nine in ten by under 100."}, "notes": ["BoltzTraP2 interpolated the bands from 111 k-points that symmetry leaves distinct, and misses further points near the edges by about 1 meV.", "The undoped values hang on the gap, and the coefficient above all on the assumption that electrons and holes have the same relaxation time. At 300 K they hold only for a perfect crystal, since a real one's defects can outnumber so few carriers.", "Each mass is that of one parabolic band with as many electrons and the same conductivity or Seebeck coefficient. Those are of the electrons alone, and count the undoped crystal's own among them.", "The values without an axis are for grains of all orientations side by side.", "While one sign of carrier conducts, the coefficient depends on how the relaxation time changes with energy, and not on its length. The second set of values has scattering in proportion to the density of states, which in doped crystals missed measurements by more, nearly always falling short, and sometimes had the wrong sign.", "Doping only moves the Fermi level in the static crystal's bands, which is crude at 10²¹ per cm³. Phonon drag and polarons are left out, and whether the crystal can be so doped or so heated isn't calculated.", "The remaining notes are on the crystal's structure and ground state.", "The ground state's two gaps alone don't show whether spin–orbit coupling has inverted the bands.", "Without spin–orbit coupling, a narrow gap in r²SCAN+rVV10 of a compound of Sb, Te, Hg or Tl can be too wide as well as too narrow.", "With spin–orbit coupling a gap in r²SCAN+rVV10 is usually too narrow, unless the bands are inverted, so it needn't be nearer the real one than the gap without."], "caution": "Some of these results are doubtful; see the notes after them.", "values": {"net_doping_per_cm3": [1e+18, 1e+19, 1e+20, 1e+21], "seebeck_coefficient_microvolt_per_K": {"300 K": [-124, -42, null, null], "600 K": [-206, -84, null, null], "900 K": [-190, -125, null, null]}, "seebeck_coefficient_with_scattering_by_density_of_states_microvolt_per_K": {"300 K": [-67, -5, null, null], "600 K": [-134, -19, null, null], "900 K": [-152, -41, null, null]}, "seebeck_coefficient_by_axis_microvolt_per_K": {"a": {"300 K": [-124, -42, null, null], "600 K": [-207, -85, null, null], "900 K": [-192, -126, null, null]}, "c": {"300 K": [-123, -41, null, null], "600 K": [-205, -83, null, null], "900 K": [-186, -122, null, null]}}, "conductivity_over_relaxation_time_1e18_per_ohm_m_s": {"300 K": [0.49, 3.0, null, null], "600 K": [0.42, 2.9, null, null], "900 K": [0.57, 2.6, null, null]}, "conductivity_over_relaxation_time_by_axis_1e18_per_ohm_m_s": {"a": {"300 K": [0.49, 3.1, null, null], "600 K": [0.42, 2.9, null, null], "900 K": [0.58, 2.7, null, null]}, "c": {"300 K": [0.47, 2.9, null, null], "600 K": [0.41, 2.7, null, null], "900 K": [0.55, 2.5, null, null]}}, "undoped_seebeck_coefficient_microvolt_per_K": {"300 K": -493, "600 K": -239, "900 K": -158}, "undoped_seebeck_coefficient_with_scattering_by_density_of_states_microvolt_per_K": {"300 K": -590, "600 K": -281, "900 K": -185}, "undoped_seebeck_coefficient_by_axis_microvolt_per_K": {"a": {"300 K": -496, "600 K": -242, "900 K": -161}, "c": {"300 K": -486, "600 K": -234, "900 K": -152}}, "undoped_conductivity_over_relaxation_time_1e18_per_ohm_m_s": {"300 K": 0.0008, "600 K": 0.075, "900 K": 0.4}, "undoped_conductivity_over_relaxation_time_by_axis_1e18_per_ohm_m_s": {"a": {"300 K": 0.00081, "600 K": 0.076, "900 K": 0.41}, "c": {"300 K": 0.00079, "600 K": 0.073, "900 K": 0.39}}, "undoped_carriers_of_each_sign_per_cm3": {"300 K": 1300000000000000.0, "600 K": 1.5e+17, "900 K": 1e+18}, "fermi_level_above_the_conduction_band_bottom_eV": {"300 K": [0.07, 0.26, null, null], "600 K": [0.03, 0.24, null, null], "900 K": [0.01, 0.21, null, null]}, "conductivity_mass_in_electron_masses": {"300 K": [0.058, 0.093, null, null], "600 K": [0.069, 0.099, null, null], "900 K": [0.084, 0.11, null, null]}, "seebeck_mass_in_electron_masses": {"300 K": [0.047, 0.065, null, null], "600 K": [0.052, 0.068, null, null], "900 K": [0.061, 0.074, null, null]}, "highest_power_factor_over_relaxation_time_1e10_W_per_m_K2_s": {"300 K": 0.74, "600 K": 2.1, "900 K": 5.1}, "doping_at_that_power_factor_per_cm3": {"300 K": 8e+17, "600 K": 4e+18, "900 K": 5e+19}, "seebeck_coefficient_at_that_power_factor_microvolt_per_K": {"300 K": -135, "600 K": -126, "900 K": -77}, "with_a_coefficient_of_at_least_100_microvolt_per_K": {"highest_power_factor_over_relaxation_time_1e10_W_per_m_K2_s": {"900 K": 4.2}, "doping_at_that_power_factor_per_cm3": {"900 K": 2e+19}, "seebeck_coefficient_at_that_power_factor_microvolt_per_K": {"900 K": -101}}, "gap_of_these_bands_eV": 0.37}, "structure": {"cell": {"a": 6.312, "c": 12.513}, "sites": [["Hg", "4a", 0, 0, 0], ["Zn", "4b", 0, 0, 0.5], ["Te", "8d", 0.2757, 0.25, 0.125]], "relaxed_in": "r²SCAN+rVV10", "starting_structure": "a calculated one from the Open Quantum Materials Database"}, "ground_state": {"method": "r²SCAN+rVV10", "program": "dft", "energy_above_hull_meV_per_atom": 3, "magnetic_order": "none"}, "notes_on_the_results": {"notes": ["The undoped crystal's own electrons and holes change the coefficient by 10 μV/K or more up to 10¹⁸ per cm³ at 900 K, and the second set's often at heavier doping and lower temperature too. Those values hang on the gap, and on giving electrons and holes the same relaxation time. r²SCAN usually makes a gap too narrow. HSE06 gives these bands a gap of 0.79 eV.", "The bands have a gap of 0.37 eV, against a gap of 0.62 eV without spin–orbit coupling.", "Within 0.3 eV of their bottom, the conduction bands have minima at Γ (one valley).", "A null Seebeck coefficient at one doping is where the Fermi level would lie over 0.5 eV beyond the gap, which wasn't calculated.", "The highest power factor is sought among the dopings of 10¹⁷ to 10²¹ per cm³ that give the coefficient the carriers' own sign, and leave the Fermi level within 0.5 eV of the gap. At 900 K it is still rising at one of those limits. At 900 K its coefficient is under 100 μV/K in size, so the carriers' own conduction of heat would leave a poor thermoelectric."]}, "run_times": {"this_property": ["r²SCAN single point, 2 runs (8 atoms): 8 s (36 k-points) and 12 s (147 k-points) on 4 vCPUs (AMD EPYC).", "r²SCAN single point with band energies, 2 runs (8 atoms, 5×5×5 k-mesh): 12 s (bands at 3 k-points) and 24 s (bands at 61 k-points) on 4 vCPUs (AMD EPYC).", "r²SCAN+SOC single point with band energies, 4 runs (8 atoms, 75 k-points): from 15 s (bands at 17 k-points) to 33 s (bands at 60 k-points) on 16 vCPUs (AMD EPYC), summing to 91 s.", "BoltzTraP2, band interpolation and Boltzmann transport (8 atoms, 10 bands, 111 irreducible k-points): 6 s on 4 vCPUs (AMD EPYC).", "BoltzTraP2, band interpolation and search for valleys (8 atoms, 10 bands, 111 irreducible k-points): 5 s on 4 vCPUs (AMD EPYC).", "Together these used 29 vCPU-minutes."]}}